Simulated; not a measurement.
{"formula": "Cu2HgSiSe4", "space_group": "Pmn2_1", "property": "spontaneous polarisation and its reversal", "method": {"name": "r²SCAN, with a search for a non-polar structure from which the Berry phase could be followed, at 0 K", "program": "The DFT code, with our own scripts for that search"}, "notes": ["The reference was relaxed with its symmetry held, and is given with its own axes, origin and order of sites.", "The values leave out spin–orbit coupling.", "The remaining notes are on the crystal's structure and ground state.", "The ground state's two gaps alone don't show whether spin–orbit coupling has inverted the bands.", "r²SCAN puts Cu's and Ag's filled d levels too high, so such a compound's gap is typically 0.6 to 1.1 eV too narrow, and can close."], "caution": "Some of these results are doubtful; see the notes after them.", "values": {"spontaneous_polarisation_μC_per_cm2": null, "switching_barrier_upper_bound_meV_per_atom": null, "polar_well_depth_upper_bound_meV_per_atom": null, "ideal_switching_field_upper_bound_MV_per_cm": null, "reference_energy_above_the_crystal_meV_per_atom": 237, "reference_structure": {"space_group": "Pmmn", "origin_choice": 2, "cell": {"a": 6.592, "b": 8.321, "c": 7.035}, "sites": [["Cu", "4e", 0.25, 0.5147, 0.192], ["Hg", "2a", 0.25, 0.25, 0.6475], ["Si", "2b", 0.25, 0.75, 0.6904], ["Se", "2a", 0.25, 0.25, 0.2896], ["Se", "2b", 0.25, 0.75, 0.3691], ["Se", "4e", 0.25, 0.5207, 0.8578]]}}, "structure": {"cell": {"a": 8.034, "b": 6.809, "c": 6.589}, "sites": [["Cu", "4b", 0.2519, 0.1736, 0], ["Hg", "2a", 0, 0.6493, 0.0021], ["Si", "2a", 0, 0.3213, 0.4941], ["Se", "2a", 0, 0.2885, 0.8426], ["Se", "2a", 0, 0.6492, 0.4067], ["Se", "4b", 0.2267, 0.1575, 0.3642]], "relaxed_in": "r²SCAN", "starting_structure": "a calculated one from the Materials Project"}, "ground_state": {"method": "r²SCAN", "program": "dft", "energy_above_hull_meV_per_atom": 0, "magnetic_order": "none"}, "notes_on_the_results": {"notes": ["No polarisation or barrier is given. The reference is a non-polar structure halfway to the reversed crystal, but it has no gap, or one under 0.15 eV, in r²SCAN (whose gaps are usually too narrow). Routes that move the atoms far, as a large turn of a group does, or that shear the cell much, as sliding layers do, aren't tried.", "With no path to it, a reference this high says little of how firmly the crystal is polar, and no depth is given for the polar well."], "on_the_method": {"known_error": "In our tests on eight crystals a second program repeated the reference's energy within about 4 meV per atom, but those references all had sound paths to their crystals, and lay less than 200 meV per atom above them."}}, "run_times": {"this_property": ["r²SCAN relaxation, 3 runs (16 atoms): from 29 s (240 k-points, 2 steps) to 74 s (96 k-points, 6 steps) on 16 vCPUs, summing to 2.7 min."]}}